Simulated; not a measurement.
{"formula": "Cu2CdSnTe4", "space_group": "I-42m", "property": "Seebeck coefficient against doping and temperature", "of": {"carriers": "holes"}, "method": {"name": "Boltzmann equation at a constant relaxation time, on HSE06's bands with spin–orbit coupling, as our own script fitted them to its levels and r²SCAN's", "program": "The DFT code and BoltzTraP2 26.3.1", "known_error": "In our tests on five undoped semimetals at 300 K, it had the wrong sign in two, and missed the measured coefficients by 8 to 79 μV/K, while it gave another, Fe₂VAl, a false gap of about 1 eV. In our tests on 16 doped crystals with gaps under 1 eV in r²SCAN, it missed 66 measured coefficients by 20 μV/K in the median, and nine in ten by under 70."}, "notes": ["BoltzTraP2 interpolated the bands from 174 k-points that symmetry leaves distinct, and misses further points near the edges by about 2 meV.", "The undoped values hang on the gap, and the coefficient above all on the assumption that electrons and holes have the same relaxation time. At 300 K they hold only for a perfect crystal, since a real one's defects can outnumber so few carriers.", "Each mass is that of one parabolic band with as many holes and the same conductivity or Seebeck coefficient. Those are of the holes alone, and count the undoped crystal's own among them.", "The values without an axis are for grains of all orientations side by side.", "While one sign of carrier conducts, the coefficient depends on how the relaxation time changes with energy, and not on its length. The second set of values has scattering in proportion to the density of states, which in doped crystals missed measurements by more, nearly always falling short, and sometimes had the wrong sign.", "Doping only moves the Fermi level in the static crystal's bands, which is crude at 10²¹ per cm³. Phonon drag and polarons are left out, and whether the crystal can be so doped or so heated isn't calculated.", "The remaining notes are on the crystal's structure and ground state.", "r²SCAN+rVV10 puts Cu's and Ag's filled d levels too high, so such a compound's gap is typically 0.6 to 1.1 eV too narrow, and can close.", "With spin–orbit coupling a gap in r²SCAN+rVV10 is usually too narrow, so it needn't be nearer the real one than the gap without."], "values": {"net_doping_per_cm3": [1e+18, 1e+19, 1e+20, 1e+21], "seebeck_coefficient_microvolt_per_K": {"300 K": [415, 233, 87, 28], "600 K": [461, 330, 156, 56], "900 K": [2, 339, 209, 82]}, "seebeck_coefficient_with_scattering_by_density_of_states_microvolt_per_K": {"300 K": [288, 139, 48, 8], "600 K": [343, 244, 96, 16], "900 K": [-129, 227, 136, 25]}, "seebeck_coefficient_by_axis_microvolt_per_K": {"a": {"300 K": [413, 233, 87, 29], "600 K": [458, 331, 157, 56], "900 K": [-18, 337, 210, 83]}, "c": {"300 K": [419, 232, 86, 27], "600 K": [466, 328, 154, 55], "900 K": [41, 343, 206, 82]}}, "conductivity_over_relaxation_time_1e18_per_ohm_m_s": {"300 K": [0.07, 0.67, 6.1, 48], "600 K": [0.067, 0.62, 5.8, 47], "900 K": [0.28, 0.63, 5.5, 45]}, "conductivity_over_relaxation_time_by_axis_1e18_per_ohm_m_s": {"a": {"300 K": [0.067, 0.64, 5.9, 47], "600 K": [0.065, 0.6, 5.7, 47], "900 K": [0.28, 0.61, 5.4, 45]}, "c": {"300 K": [0.075, 0.73, 6.6, 48], "600 K": [0.072, 0.67, 6.2, 47], "900 K": [0.28, 0.66, 5.9, 46]}}, "undoped_seebeck_coefficient_microvolt_per_K": {"300 K": -298, "600 K": -172, "900 K": -108}, "undoped_seebeck_coefficient_with_scattering_by_density_of_states_microvolt_per_K": {"300 K": -320, "600 K": -277, "900 K": -200}, "undoped_seebeck_coefficient_by_axis_microvolt_per_K": {"a": {"300 K": -314, "600 K": -190, "900 K": -127}, "c": {"300 K": -268, "600 K": -136, "900 K": -69}}, "undoped_conductivity_over_relaxation_time_1e18_per_ohm_m_s": {"300 K": 7.1e-05, "600 K": 0.03, "900 K": 0.29}, "undoped_conductivity_over_relaxation_time_by_axis_1e18_per_ohm_m_s": {"a": {"300 K": 7e-05, "600 K": 0.03, "900 K": 0.3}, "c": {"300 K": 7.4e-05, "600 K": 0.03, "900 K": 0.28}}, "undoped_carriers_of_each_sign_per_cm3": {"300 K": 350000000000000.0, "600 K": 1.7e+17, "900 K": 1.8e+18}, "fermi_level_below_the_valence_band_top_eV": {"300 K": [-0.05, 0.02, 0.13, 0.46], "600 K": [-0.17, -0.04, 0.11, 0.45], "900 K": [-0.25, -0.13, 0.07, 0.43]}, "conductivity_mass_in_electron_masses": {"300 K": [0.4, 0.42, 0.46, 0.59], "600 K": [0.45, 0.46, 0.48, 0.6], "900 K": [0.49, 0.49, 0.51, 0.62]}, "seebeck_mass_in_electron_masses": {"300 K": [0.54, 0.59, 0.66, 0.93], "600 K": [0.64, 0.65, 0.7, 0.94], "900 K": [0.71, 0.71, 0.75, 0.96]}, "highest_power_factor_over_relaxation_time_1e10_W_per_m_K2_s": {"300 K": 4.9, "600 K": 15, "900 K": 31}, "doping_at_that_power_factor_per_cm3": {"300 K": 5e+19, "600 K": 5e+20, "900 K": 7e+20}, "seebeck_coefficient_at_that_power_factor_microvolt_per_K": {"300 K": 126, "600 K": 78, "900 K": 96}, "with_a_coefficient_of_at_least_100_microvolt_per_K": {"highest_power_factor_over_relaxation_time_1e10_W_per_m_K2_s": {"600 K": 15, "900 K": 31}, "doping_at_that_power_factor_per_cm3": {"600 K": 3e+20, "900 K": 6e+20}, "seebeck_coefficient_at_that_power_factor_microvolt_per_K": {"600 K": 101, "900 K": 101}}, "gap_of_these_bands_eV": 0.51}, "structure": {"cell": {"a": 6.218, "c": 12.3}, "sites": [["Cu", "4d", 0, 0.5, 0.25], ["Cd", "2a", 0, 0, 0], ["Sn", "2b", 0, 0, 0.5], ["Te", "8i", 0.2479, 0.2479, 0.358]], "relaxed_in": "r²SCAN+rVV10", "starting_structure": "a calculated one from the Materials Project"}, "ground_state": {"method": "r²SCAN+rVV10", "program": "dft", "energy_above_hull_meV_per_atom": 12, "magnetic_order": "none"}, "notes_on_the_results": {"notes": ["The bands are r²SCAN's, corrected by a fit to HSE06's own levels at 59 k-points. Near the edges the fit misses a point that is left out of it by about 15 meV, on average.", "The bands have a gap of 0.51 eV, against a gap of 0.03 eV in r²SCAN with spin–orbit coupling. HSE06 was made self-consistent on a thin k-mesh, which can widen a narrow gap by about 0.05 eV.", "Within 0.3 eV of their top, the valence bands have maxima at Γ (one valley) and at Γ (one valley, 0.05 eV lower).", "The undoped crystal's own electrons and holes change the coefficient by 10 μV/K or more up to 10¹⁸ per cm³ at 600 K and up to 10¹⁹ at 900 K, and the second set's often at heavier doping and lower temperature too. Those values hang on the gap, and on giving electrons and holes the same relaxation time.", "The highest power factor is sought among the dopings of 10¹⁷ to 10²¹ per cm³ that give the coefficient the carriers' own sign, and leave the Fermi level within 0.5 eV of the gap. At 600 and 900 K its coefficient is under 100 μV/K in size, so the carriers' own conduction of heat would leave a poor thermoelectric."]}, "run_times": {"this_property": ["r²SCAN single point, 2 runs (8 atoms): 7 s (36 k-points) and 15 s (144 k-points) on 4 vCPUs (AMD EPYC).", "r²SCAN single point with band energies, 3 runs (8 atoms, 5×5×5 k-mesh): from 12 s (bands at 7 k-points) to 30 s (bands at 61 k-points) on 4 vCPUs (AMD EPYC), summing to 54 s.", "r²SCAN+SOC single point with band energies, 6 runs (8 atoms, 75 k-points): from 29 s (bands at 22 k-points) to 62 s (bands at 68 k-points) on 16 vCPUs, summing to 4.3 min.", "r²SCAN+SOC single point with band energies, 2 runs (8 atoms, 75 k-points, bands at 5 k-points): 47 to 48 s each on 4 vCPUs (AMD EPYC).", "Gaussian-process model of a hybrid's correction to the bands, 5 runs: 1 to 4 s each on 4 vCPUs (AMD EPYC), summing to 11 s.", "HSE06+SOC single point with band energies, 4 runs (8 atoms, 16 k-points, light settings): from 5.1 min (bands at 12 k-points) to 16 min (bands at 18 k-points) on 16 vCPUs (AMD EPYC), summing to 32 min.", "BoltzTraP2, band interpolation and Boltzmann transport (8 atoms, 8 bands, 174 irreducible k-points): 6 s on 4 vCPUs (AMD EPYC).", "BoltzTraP2, band interpolation and search for valleys (8 atoms, 8 bands, 174 irreducible k-points): 6 s on 4 vCPUs (AMD EPYC).", "Together these used 9.9 vCPU-hours."]}}